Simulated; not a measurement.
{"formula": "Ac(CN2)Br", "space_group": "P2_1/m", "property": "electric field gradients and quadrupole couplings", "method": {"name": "r²SCAN", "program": "dft", "known_error": "In our tests on 74 crystals, 83 quadrupole couplings of various elements lay typically 10% from the measured ones, and within 25% four times in five, though small ones can be far off."}, "notes": ["The gradients are for atoms at rest. Vzz is the tensor's principal value of largest size. A coupling is the size of eQVzz/h, for the isotope's tabulated quadrupole moment Q (Stone, IAEA, INDC(NDS)-0833, 2021). A site's number counts its element's sites in the structure's order.", "We haven't compared a gradient at Ac with measurement, so the known error doesn't cover it.", "The values leave out spin–orbit coupling.", "The remaining notes are on the crystal's structure and ground state.", "The gap in r²SCAN is typically 20 to 30% too narrow, by our tests."], "structure": {"cell": {"a": 5.477, "b": 4.245, "c": 8.043, "beta": 99.76}, "sites": [["Ac", "2e", 0.18, 0.25, 0.2248], ["C", "2e", 0.3458, 0.25, 0.8633], ["N", "2e", 0.1259, 0.25, 0.8831], ["N", "2e", 0.5628, 0.25, 0.8482], ["Br", "2e", 0.7404, 0.25, 0.4519]], "relaxed_in": "r²SCAN", "starting_structure": "a calculated one from the Alexandria database"}, "values": {"sites": {"Ac": {"Vzz_1e21_V_per_m2": -22.3, "asymmetry": 0.14}, "C": {"Vzz_1e21_V_per_m2": -4.06, "asymmetry": 0.16}, "N1": {"Vzz_1e21_V_per_m2": 1.93, "asymmetry": 0.27, "isotope": "14N", "quadrupole_coupling_size_MHz": 0.951, "highest_NQR_line_MHz": 0.778}, "N2": {"Vzz_1e21_V_per_m2": 0.69, "asymmetry": 0.26, "isotope": "14N", "quadrupole_coupling_size_MHz": 0.34, "highest_NQR_line_MHz": 0.277}, "Br": {"Vzz_1e21_V_per_m2": 7.14, "asymmetry": 0.72, "Vzz_axis": "at 54° to its shortest bond (to Ac)", "isotope": "79Br", "quadrupole_coupling_size_MHz": 53.3, "highest_NQR_line_MHz": 28.9}}}, "ground_state": {"method": "r²SCAN", "program": "dft", "energy_above_hull_meV_per_atom": 0, "magnetic_order": "none"}, "notes_on_the_results": {"notes": ["By Löwdin's projections, Br's p orbital along the axis of Vzz holds 1.74 electrons, and the two across it 1.79 each on average. These counts move charge from anions to cations, so they compare only between sites with like neighbours, and to about 0.03 electron. In our tests an imbalance of under 0.2 electron followed the gradient poorly."]}, "run_times": {"this_property": ["r²SCAN single point with electric field gradients (10 atoms, 210 k-points): 14 s on 4 vCPUs (Intel Xeon).", "r²SCAN single point (10 atoms, 210 k-points): 19 s on 4 vCPUs (Intel Xeon).", "Together these used 2.2 vCPU-minutes."]}}